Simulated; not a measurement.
{"title": "Inhibitor's displacement, on α-cristobalite SiO₂(101) with 4.9 single silanols per nm²: first SiMe₃(NMe₂) binds at O–H and loses NMe₂ as HNMe₂; and in this step Ta(NMe₂)₅ displaces the grafted silyl group, which leaves with NMe₂", "sort": "inhibitor's displacement", "process": "Steps of this sort occur in area-selective deposition. These molecules and this surface are one of many combinations that were calculated for comparison, and need not be a working process.", "equation": "O–SiMe₃* + Ta(NMe₂)₅ → O–Ta(NMe₂)₄* + SiMe₃(NMe₂)", "notation": "A star marks what is bound to the surface. The atoms before a grafted atom count the surface's hydrogens that its ligands have taken, and it may be bonded to more. Me is methyl and NMe₂ is dimethylamido.", "surface": "α-cristobalite SiO₂(101) with 4.9 single silanols per nm², carrying the product of O–H* + SiMe₃(NMe₂) → O–SiMe₃* + HNMe₂. Its Si atom is bonded to one O of the face's own", "molecules": ["SiMe₃(NMe₂), (dimethylamino)trimethylsilane (DMATMS)", "Ta(NMe₂)₅, pentakis(dimethylamido)tantalum (PDMAT)"], "method": {"slab": "The slab was cut from the bulk crystal, with two sheets of tetrahedra. Its lowest layers are held at the bulk's places, and their cut bonds are capped with H. Its top was annealed with the learned potential PET-MAD-S 1.6, and r²SCAN+rVV10 then chose among several forms. The cell has r²SCAN+rVV10's own lattice constants. For this record DFT relaxed all but the 40 held atoms of the slab's 124 (Si₃₃C₃H₂₄O₆₄), in a periodic cell of 12.86 by 12.86 Å at 99° (1.63 nm²) that is 30 Å high.", "dft": "Plane-wave PAW DFT in our DFT code, with a cutoff of 540 eV (around which the plane waves fade out), the Γ point alone, Gaussian smearing of 0.01 eV and a dipole correction. Each gas is one molecule in a box, at the same cutoff. Structures were converged on r²SCAN+rVV10's own forces, to 0.03 eV/Å unless a doubt says otherwise, by our optimiser, in which a learned potential only chooses the next point. Each energy is then a single point with a search for lower electronic states, magnetic ones included. The values in HSE06-D3(BJ), rev-vdW-DF2, RPBE and ωB97M-V are such single points on r²SCAN+rVV10's structures, and not those methods' own minima or saddles. RPBE has no dispersion term, so can put a state that dispersion binds, as it does a large adsorbed molecule, far too high.", "search": "Paths were searched with the potential PET-MAD (PET-MAD-S 1.6, learned from r²SCAN without spin), with D3(BJ) added. From 2 choices of reacting atoms it relaxed 336 poses with the bonds half made, tried to climb from 61 of them to saddles, and drove the bonds from 30 other starts, and found 5 paths, repeats included. A second learned potential made 136 further searches for saddles and relaxed 200 poses of the adsorbed gas. 6 of the lowest paths were then tried in DFT. The record gives one that runs downhill from the gas if there is one, and otherwise the lowest, preferring those without side reactions. Each saddle has a negative curvature in DFT, and was followed down on both sides. A lower path, or another reaction altogether, may exist. Any barrier between the gas and the path's start wasn't searched for in DFT.", "zero_point_terms": "They are harmonic, from the vibrations of 14 atoms at and around the reacting bonds, with all the others held. Each is for r²SCAN+rVV10's own states, and needn't suit a method whose value is between others. None is given for a value whose free molecule isn't wholly among those atoms.", "warnings": "The optimiser's points go through the program's interface for dynamics, which can warn of a trajectory's energy whenever the search jumps to an unrelated structure. A real change of electronic state at a given structure shows against its single point, and is then listed as a doubt."}, "known_errors": ["This sort of step hasn't been checked against measurements. Where 17 of our saddles' energies from the gas were set against experiments, mostly for small molecules on silicon and metals, r²SCAN+rVV10 was off by 0.38 eV on average (70% of their mean size), and too low in 16. On the same structures the error was 0.30 eV (55%) in rev-vdW-DF2, 0.28 eV (51%) in RPBE.", "In 97 random steps of this kind, searched with one potential, a second search with twice the tries found a path more than 0.1 eV lower, or one with no barrier, in 16, where barriers averaged 0.9 eV. Three slower ones hadn't ended, and neither search can find a mechanism that wasn't among its routes.", "On our structures, mostly of non-metals, VASP's single points repeated 133 of r²SCAN+rVV10's barriers to 0.008 eV on average (1% of their mean size), and 159 reaction energies to 0.012 eV (1%). A finer k-mesh moved such values by under 0.01 eV on average (under 1%), and by 0.17 eV at most.", "Energies are electronic ones, extrapolated to no smearing, with no zero-point, thermal or entropy terms and no spin–orbit coupling. They hold for this slab and coverage, and the slab's size wasn't varied for this case."], "doubts": ["Some of these results are doubtful; see the notes after them."], "reacting_bonds": {"site_and_mechanism": "across the silyl group's Si–O bond", "bonds_to_form": ["Ta125–O98", "Si112–N127"], "bonds_to_break": ["Si112–O98"], "bonds_free_to_break_or_stay": ["Ta125–N127"]}, "outcome": "One saddle was found on the path.", "values": [{"quantity": "barrier, for a part of the step", "definition": "The energy of the saddle less that of the adsorbed complex. The path itself starts 0.36 eV above the latter, and no barrier between those two was calculated.", "eV": {"r²SCAN+rVV10": 2.86, "HSE06-D3(BJ)": 3.02, "rev-vdW-DF2": 2.7, "RPBE": 2.66, "ωB97M-V": 2.83}, "agreement": "The slab's 4 methods with dispersion span 0.32 eV, or 11% of r²SCAN+rVV10's value.", "zero_point_term_to_add_eV": {"r²SCAN+rVV10": -0.04}}, {"quantity": "saddle's energy from the gas, for a part of the step", "definition": "The energy of the saddle less that of the reactants apart. It's negative where the saddle lies below the gas's level.", "eV": {"r²SCAN+rVV10": 1.85, "HSE06-D3(BJ)": 1.96, "rev-vdW-DF2": 1.82, "RPBE": 3.28, "ωB97M-V": 1.77}, "agreement": "The slab's 4 methods with dispersion agree on the sign, and span 0.19 eV, or 10% of r²SCAN+rVV10's value. RPBE, without dispersion, has the same sign as r²SCAN+rVV10."}, {"quantity": "reverse barrier, for a part of the step", "definition": "The energy of the saddle less that of the path's end.", "eV": {"r²SCAN+rVV10": 2.63, "HSE06-D3(BJ)": 2.75, "rev-vdW-DF2": 2.45, "RPBE": 2.24, "ωB97M-V": 2.6}, "agreement": "The slab's 4 methods with dispersion span 0.30 eV, or 11% of r²SCAN+rVV10's value.", "zero_point_term_to_add_eV": {"r²SCAN+rVV10": -0.03}}, {"quantity": "largest rise", "definition": "Each method's own largest rise from one state to a later one, between the reactants and the products, among the states that it calculated. In r²SCAN+rVV10 it's from the adsorbed complex to the saddle.", "eV": {"r²SCAN+rVV10": 2.86, "HSE06-D3(BJ)": 3.02, "rev-vdW-DF2": 2.7, "RPBE": 3.28, "ωB97M-V": 2.83}, "agreement": "The slab's 4 methods with dispersion span 0.32 eV, or 11% of r²SCAN+rVV10's value.", "zero_point_term_to_add_eV": {"r²SCAN+rVV10": -0.04}}, {"quantity": "adsorption energy", "definition": "The energy of the adsorbed complex less that of the reactants apart. It's negative where the gas binds, before it reacts. Only places near the reacting sites were searched.", "eV": {"r²SCAN+rVV10": -1.02, "HSE06-D3(BJ)": -1.06, "rev-vdW-DF2": -0.88, "RPBE": 0.62, "ωB97M-V": -1.05}, "agreement": "The slab's 4 methods with dispersion agree on the sign, and span 0.18 eV, or 18% of r²SCAN+rVV10's value. RPBE, without dispersion, has the opposite sign to r²SCAN+rVV10."}, {"quantity": "reaction energy", "definition": "The energy of the products apart less that of the reactants apart. It's negative where the step releases energy. The surface after was relaxed from this path's end, and may not be in its lowest form.", "eV": {"r²SCAN+rVV10": -0.37, "HSE06-D3(BJ)": -0.36, "rev-vdW-DF2": -0.28, "RPBE": 0.44, "ωB97M-V": -0.34}, "agreement": "The slab's 4 methods with dispersion agree on the sign, and span 0.09 eV, or 24% of r²SCAN+rVV10's value. RPBE, without dispersion, has the opposite sign to r²SCAN+rVV10."}, {"quantity": "reaction energy to the lowest product found", "definition": "The same equation's energy, to the lowest product of a separate search over sites and conformers, which a learned potential proposed and DFT relaxed. No path to that product was calculated. This case's series take this value. Its route or site, before it relaxed: across the silyl group's Si–O bond. In it O98 is bonded to Si74 and Ta125; Ta125 is bonded to N163, N127, N145, O98 and N154.", "eV": {"r²SCAN+rVV10": -0.44, "HSE06-D3(BJ)": -0.46, "rev-vdW-DF2": -0.37, "RPBE": 0.36, "ωB97M-V": -0.45}, "agreement": "The slab's 4 methods with dispersion agree on the sign, and span 0.09 eV, or 20% of r²SCAN+rVV10's value. RPBE, without dispersion, has the opposite sign to r²SCAN+rVV10."}, {"quantity": "reaction energy before anything leaves", "definition": "The energy of the path's end less that of the reactants apart.", "eV": {"r²SCAN+rVV10": -0.78, "HSE06-D3(BJ)": -0.79, "rev-vdW-DF2": -0.63, "RPBE": 1.05, "ωB97M-V": -0.83}, "agreement": "The slab's 4 methods with dispersion agree on the sign, and span 0.20 eV, or 26% of r²SCAN+rVV10's value. RPBE, without dispersion, has the opposite sign to r²SCAN+rVV10."}, {"quantity": "desorption energy of what leaves", "definition": "The energy of the products apart less that of the path's end. It includes the surface's relaxation afterwards, and no barrier to it was searched for.", "eV": {"r²SCAN+rVV10": 0.41, "HSE06-D3(BJ)": 0.43, "rev-vdW-DF2": 0.35, "RPBE": -0.6, "ωB97M-V": 0.49}, "agreement": "The slab's 4 methods with dispersion agree on the sign, and span 0.14 eV, or 34% of r²SCAN+rVV10's value. RPBE, without dispersion, has the opposite sign to r²SCAN+rVV10."}], "notes": ["Where two minima follow each other on the path, the saddle between them wasn't located. They can differ in conformation or in bonding.", "No rate is given, since the barrier or the vibrations that were calculated don't support one."], "states": {"about": "All of these are r²SCAN+rVV10's, unless a key names another method. An atom's number is its place in the cell, and a bonded neighbour is any atom within about 1.3 times the sum of the covalent radii, which at a saddle can be a mere contact. Energies count from the surface before the step, with any arriving gas far away. An imaginary wavenumber is from DFT's curvature along a direction that the optimiser's model gave, so its size is a lower limit. A slab's gap and edges are those of the whole thin slab at its k-points, surface states and underside included, so they aren't the material's own. Where a molecule has no bound empty level, its LUMO is a state of its box. The dipole is the whole cell's, and is positive where its positive end is on top.", "in_order": [{"state": "the surface before the step", "is": "a minimum", "lengths_Å": {"Si112–O98": 1.67}, "bonded_neighbours_Å": {"O98": "Si74 1.60, Si112 1.67", "Si112": "O98 1.67, C121 1.86, C117 1.86, C113 1.86"}, "bader_charges_e": {"O98": -1.69, "Si112": 3.05}, "gap_eV": {"r²SCAN+rVV10": 5.97, "HSE06-D3(BJ)": 6.82}, "band_edges_from_the_vacuum_eV": {"r²SCAN+rVV10": {"highest_filled": -7.32, "lowest_empty": -1.35}, "HSE06-D3(BJ)": {"highest_filled": -7.99, "lowest_empty": -1.17}}, "dipole_e_Å": 0.13}, {"state": "the arriving gas", "is": "a molecule of TaC₁₀H₃₀N₅", "lengths_Å": {"Ta125–N127": 2.03}, "bonded_neighbours_Å": {"Ta125": "N154 1.98, N163 2.03, N127 2.03, N136 2.04, N145 2.04", "N127": "C128 1.44, C126 1.45, Ta125 2.03"}, "bader_charges_e": {"Ta125": 2.64, "N127": -1.22}, "homo_lumo_gap_eV": {"r²SCAN+rVV10": 3.62, "HSE06-D3(BJ)": 4.46}}, {"state": "the adsorbed complex", "is": "a minimum off the path, the lowest that was found with the gas whole, which may lie at another site", "energy_eV": -1.02, "lengths_Å": {"Ta125–N127": 2.03, "N154–H109": 1.78, "Ta125–H109": 3.03}, "bonded_neighbours_Å": {"H109": "O105 1.00", "Ta125": "N163 2.02, N127 2.03, N154 2.03, N145 2.03, N136 2.04", "N127": "C128 1.45, C126 1.45, Ta125 2.03", "N154": "C153 1.47, C155 1.47, Ta125 2.03"}, "bader_charges_e": {"H109": 0.62, "Ta125": 2.63, "N127": -1.22, "N154": -1.25, "sum over the atoms from the gas": 0.08}, "gap_eV": {"r²SCAN+rVV10": 3.47, "HSE06-D3(BJ)": 4.27}, "dipole_e_Å": 0.35}, {"state": "the path's start", "is": "a minimum", "energy_eV": -0.66, "lengths_Å": {"Ta125–O98": 7.06, "Si112–N127": 6.37, "Si112–O98": 1.67, "Ta125–N127": 2.02}}, {"state": "the saddle", "is": "a saddle", "energy_eV": 1.85, "lengths_Å": {"Ta125–O98": 5.3, "Si112–N127": 1.95, "Si112–O98": 2.79, "Ta125–N127": 2.29}, "angles_deg": {"Si112–O98–Ta125": 36, "N127–Ta125–O98": 60, "O98–Si112–N127": 154, "Ta125–N127–Si112": 109}, "imaginary_wavenumber_per_cm": 36, "bonded_neighbours_Å": {"O98": "Si74 1.57", "Si112": "C121 1.85, C113 1.86, C117 1.86, N127 1.95", "Ta125": "N163 1.96, N154 1.99, N145 2.05, N136 2.07, N127 2.29", "N127": "C126 1.49, C128 1.49, Si112 1.95, Ta125 2.29"}, "bader_charges_e": {"O98": -1.6, "Si112": 2.94, "Ta125": 2.6, "N127": -1.4}, "gap_eV": {"r²SCAN+rVV10": 2.89, "HSE06-D3(BJ)": 3.83}, "dipole_e_Å": 2.11}, {"state": "intermediate 1", "is": "a minimum", "energy_eV": 1.18, "lengths_Å": {"Ta125–O98": 4.36, "Si112–N127": 1.87, "Si112–O98": 4.24, "Ta125–N127": 2.5}}, {"state": "the path's end", "is": "a minimum", "energy_eV": -0.78, "lengths_Å": {"Ta125–O98": 2.03, "Si112–N127": 1.74, "Si112–O98": 6.09, "Ta125–N127": 5.65}, "bonded_neighbours_Å": {"O98": "Si74 1.61, Ta125 2.03", "Si112": "N127 1.74, C121 1.86, C113 1.87, C117 1.87", "Ta125": "N163 1.98, N145 1.99, N154 2.01, N136 2.07, O98 2.03", "N127": "C128 1.45, C126 1.45, Si112 1.74"}, "bader_charges_e": {"O98": -1.52, "Si112": 3.01, "Ta125": 2.69, "N127": -1.5}, "gap_eV": {"r²SCAN+rVV10": 3.12, "HSE06-D3(BJ)": 4.13}, "dipole_e_Å": 0.74}, {"state": "the surface after the step", "is": "a minimum", "lengths_Å": {"Ta125–O98": 2.02}, "bonded_neighbours_Å": {"O98": "Si74 1.60, Ta125 2.02", "Ta125": "N145 1.96, N163 1.99, N154 2.04, N136 2.04, O98 2.02"}, "bader_charges_e": {"O98": -1.53, "Ta125": 2.68}, "gap_eV": {"r²SCAN+rVV10": 3.69, "HSE06-D3(BJ)": 4.62}, "band_edges_from_the_vacuum_eV": {"r²SCAN+rVV10": {"highest_filled": -5.03, "lowest_empty": -1.33}, "HSE06-D3(BJ)": {"highest_filled": -5.63, "lowest_empty": -1.02}}, "dipole_e_Å": 0.78}, {"state": "the leaving gas", "is": "a molecule of SiC₅H₁₅N", "lengths_Å": {"Si112–N127": 1.73}, "bonded_neighbours_Å": {"Si112": "N127 1.73, C121 1.87, C113 1.87, C117 1.88", "N127": "C128 1.45, C126 1.45, Si112 1.73"}, "bader_charges_e": {"Si112": 3.02, "N127": -1.51}, "homo_lumo_gap_eV": {"r²SCAN+rVV10": 4.76, "HSE06-D3(BJ)": 5.13}}]}, "structures": {"about": "Positions in Å of the reacting groups and the atoms that hold them, with the vacuum along +z. The slab is periodic in its plane, so two bonded atoms may be printed a cell apart. The minima and saddles are r²SCAN+rVV10's.", "the path's start": "Si74 1.17 10.60 12.39; O98 1.26 11.26 13.86; Si112 1.02 10.70 15.42; C113 0.61 12.20 16.44; H114 1.44 12.92 16.48; H115 -0.28 12.72 16.06; H116 0.40 11.92 17.48; C117 -0.38 9.48 15.41; H118 -0.54 9.07 16.41; H119 -0.15 8.63 14.75; H120 -1.31 9.92 15.07; C121 2.60 9.92 16.03; H122 2.94 9.13 15.36; H123 2.45 9.48 17.02; H124 3.39 10.67 16.11; Ta125 5.63 14.93 18.02; C126 6.94 12.65 19.57; N127 5.74 13.14 18.95; C128 4.68 12.16 18.99; H129 7.28 11.70 19.13; H130 7.76 13.36 19.47; H131 6.78 12.46 20.64; H132 3.75 12.58 18.60; H133 4.49 11.82 20.02; H134 4.92 11.27 18.40; C135 7.84 15.24 16.02; N136 7.19 14.26 16.87; C137 7.59 12.93 16.47; H138 8.94 15.14 16.08; H139 7.57 16.26 16.32; H140 7.56 15.11 14.97; H141 7.00 12.18 16.99; H142 8.66 12.76 16.68; H143 7.45 12.78 15.39; C144 2.46 15.19 18.37; N145 3.80 15.19 18.91; C146 3.74 15.08 20.36; H147 2.48 15.16 17.29; H148 1.90 16.09 18.68; H149 1.88 14.33 18.73; H150 3.18 15.92 20.80; H151 4.74 15.08 20.79; H152 3.24 14.15 20.68; C153 8.04 16.41 19.19; N154 6.60 16.37 18.98; C155 5.98 17.56 19.55; H156 8.51 15.54 18.74; H157 8.28 16.42 20.26; H158 8.48 17.31 18.75; H159 6.35 18.47 19.07; H160 4.90 17.52 19.42; H161 6.20 17.64 20.62; C162 4.08 16.87 16.18; N163 4.74 15.60 16.34; C164 4.55 14.74 15.20; H165 4.16 17.47 17.09; H166 4.53 17.44 15.35; H167 3.01 16.76 15.95; H168 3.50 14.44 15.08; H169 4.83 15.25 14.26; H170 5.15 13.84 15.29", "the saddle": "Si74 1.15 10.78 12.36; O98 1.20 11.62 13.68; Si112 0.74 10.38 16.13; C113 -0.03 12.07 16.07; H114 0.69 12.89 16.04; H115 -0.57 12.11 15.12; H116 -0.73 12.24 16.88; C117 -0.50 9.10 15.58; H118 -0.25 8.08 15.90; H119 -0.47 9.09 14.48; H120 -1.52 9.32 15.86; C121 2.44 9.85 15.61; H122 2.45 9.78 14.53; H123 2.66 8.86 16.00; H124 3.22 10.54 15.93; Ta125 2.10 11.96 18.89; C126 1.49 8.91 18.49; N127 0.89 10.20 18.06; C128 -0.49 10.15 18.62; H129 0.94 8.07 18.06; H130 2.53 8.83 18.19; H131 1.44 8.83 19.58; H132 -1.06 11.03 18.35; H133 -0.45 10.08 19.71; H134 -1.00 9.26 18.25; C135 4.98 12.08 18.80; N136 3.93 11.13 18.40; C137 4.66 9.95 17.96; H138 5.64 11.63 19.55; H139 4.59 13.00 19.21; H140 5.61 12.33 17.93; H141 4.03 9.19 17.51; H142 5.22 9.50 18.79; H143 5.39 10.22 17.19; C144 -0.38 13.91 18.84; N145 0.37 12.86 19.52; C146 -0.37 12.50 20.72; H147 0.11 14.21 17.92; H148 -0.49 14.78 19.50; H149 -1.40 13.58 18.60; H150 -0.49 13.38 21.38; H151 0.13 11.72 21.28; H152 -1.38 12.16 20.47; C153 3.41 10.83 21.39; N154 2.61 11.90 20.81; C155 2.45 12.97 21.78; H156 3.59 10.04 20.66; H157 2.90 10.40 22.26; H158 4.38 11.21 21.73; H159 3.43 13.37 22.07; H160 1.85 13.78 21.38; H161 1.96 12.60 22.70; C162 2.55 14.95 18.49; N163 2.54 13.61 17.92; C164 3.13 13.61 16.58; H165 2.08 14.96 19.47; H166 3.59 15.30 18.59; H167 2.03 15.65 17.83; H168 2.56 14.27 15.92; H169 4.16 13.97 16.62; H170 3.13 12.62 16.13", "the path's end": "Si74 1.15 10.71 12.53; O98 1.31 11.34 14.00; Si112 -1.85 7.40 17.40; C113 -3.12 8.68 17.88; H114 -2.65 9.60 18.24; H115 -3.72 8.93 17.01; H116 -3.80 8.32 18.66; C117 -2.73 5.77 17.12; H118 -2.05 5.01 16.72; H119 -3.55 5.89 16.41; H120 -3.16 5.37 18.05; C121 -0.96 7.89 15.84; H122 -1.68 8.02 15.02; H123 -0.23 7.14 15.53; H124 -0.43 8.84 15.98; Ta125 1.63 11.72 15.97; C126 0.52 6.48 18.49; N127 -0.66 7.31 18.67; C128 -1.02 7.43 20.06; H129 0.38 5.46 18.88; H130 0.78 6.41 17.43; H131 1.38 6.92 19.01; H132 -1.88 8.09 20.18; H133 -0.19 7.85 20.64; H134 -1.27 6.46 20.52; C135 4.09 10.11 16.72; N136 3.02 10.20 15.72; C137 2.51 8.86 15.45; H138 3.75 9.64 17.65; H139 4.49 11.10 16.96; H140 4.92 9.51 16.32; H141 1.66 8.90 14.77; H142 2.18 8.38 16.38; H143 3.27 8.22 15.00; C144 -1.37 11.23 15.30; N145 -0.35 11.77 16.19; C146 -1.01 12.39 17.33; H147 -0.93 10.65 14.50; H148 -1.96 12.05 14.87; H149 -2.06 10.58 15.85; H150 -1.66 13.20 16.98; H151 -0.29 12.79 18.04; H152 -1.65 11.66 17.85; C153 1.08 10.38 18.63; N154 1.78 11.47 17.96; C155 2.66 12.14 18.90; H156 0.42 9.84 17.94; H157 0.48 10.75 19.46; H158 1.79 9.65 19.04; H159 3.34 11.43 19.38; H160 3.27 12.89 18.40; H161 2.08 12.63 19.70; C162 1.74 14.63 16.84; N163 2.37 13.55 16.07; C164 3.77 13.88 15.77; H165 0.67 14.46 16.93; H166 2.18 14.69 17.84; H167 1.89 15.59 16.33; H168 3.83 14.70 15.04; H169 4.28 14.20 16.68; H170 4.30 13.02 15.36"}, "notes_on_the_results": {"doubts": ["Another proposed path, which might be lower, came to nothing in DFT. The path has a hump, at which no saddle was found."]}, "run_times": ["search for the lowest product with the learned potential PET-MAD and D3(BJ), 2 runs (134 to 170 atoms): 604 to 974 s each on 16 vCPUs (AMD EPYC).", "first guesses at the step's saddles with the learned potential PET-MAD and D3(BJ), 3 runs (134 to 170 atoms): 273 to 1,615 s each on 16 vCPUs (AMD EPYC, Intel Xeon).", "relaxations with a learned potential, and not DFT, 4 runs (124 to 170 atoms): 31 to 56 s each on one shared H100.", "checks of the proposed structures with the learned potential PET-MAD and D3(BJ), 4 runs (134 to 170 atoms): 56 to 670 s each on 8 vCPUs (AMD EPYC, Intel Xeon).", "r²SCAN+rVV10 relaxation in our DFT code, with the learned potential PET-MAD choosing the steps, 25 runs (112 to 170 atoms): 32 to 386 s each on 16 vCPUs (AMD EPYC, Intel Xeon, Intel Xeon Platinum 8259CL).", "r²SCAN+rVV10 single point in our DFT code, with a search for lower electronic states, 29 runs (112 to 170 atoms): 43 to 377 s each on 16 vCPUs (AMD EPYC, AMD EPYC 9755, Intel Xeon, Intel Xeon 6975P-C).", "r²SCAN+rVV10 relaxation of a molecule in our DFT code, with the learned potential PET-MAD choosing the steps, 3 runs (22 atoms): 37 to 69 s each on 8 vCPUs (AMD EPYC).", "r²SCAN+rVV10 single point of a molecule in our DFT code, with a search for lower electronic states, 3 runs (22 atoms): 39 to 66 s each on 8 vCPUs (AMD EPYC, AMD EPYC 9755).", "search for the step's paths with the learned potential PET-MAD and D3(BJ), 2 runs (170 atoms): 20,502 to 29,083 s each on 16 vCPUs (AMD EPYC).", "searches for saddles and their ends with a learned potential, and not DFT, 6 runs (170 atoms): 27 to 530 s each on one shared H100.", "turning groups about their bonds, with no energies, 2 runs: 3 to 4 s each on 4 vCPUs (Intel Xeon).", "r²SCAN+rVV10 relaxation of a molecule in our DFT code, with the learned potential PET-MAD choosing the steps (46 atoms): 52 s on 16 vCPUs (AMD EPYC).", "r²SCAN+rVV10 single point of a molecule in our DFT code, with a search for lower electronic states (46 atoms): 48 s on 16 vCPUs (AMD EPYC).", "r²SCAN+rVV10 search for saddles and their ends in our DFT code, with the learned potential PET-MAD choosing the steps, 2 runs (170 atoms): 9,386 to 10,709 s each on 16 vCPUs (AMD EPYC).", "rev-vdW-DF2 single point in our DFT code, with a search for lower electronic states, 6 runs (124 to 170 atoms): 45 to 134 s each on 16 vCPUs (AMD EPYC, Intel Xeon).", "RPBE single point in our DFT code, with a search for lower electronic states, 6 runs (124 to 170 atoms): 31 to 108 s each on 16 vCPUs (AMD EPYC, Intel Xeon).", "HSE06-D3(BJ) single point in our DFT code, with a search for lower electronic states, 4 runs (124 to 170 atoms): 212 to 755 s each on 16 vCPUs (AMD EPYC, Intel Xeon).", "ωB97M-V single point in our DFT code, with a search for lower electronic states, 4 runs (124 to 170 atoms): 459 to 1,552 s each on 16 vCPUs (AMD EPYC, Intel Xeon).", "rev-vdW-DF2 single point of a molecule in our DFT code, with a search for lower electronic states (46 atoms): 31 s on 16 vCPUs (AMD EPYC).", "RPBE single point of a molecule in our DFT code, with a search for lower electronic states (46 atoms): 21 s on 16 vCPUs (AMD EPYC).", "HSE06-D3(BJ) single point of a molecule in our DFT code, with a search for lower electronic states (46 atoms): 11 s on one H200.", "ωB97M-V single point of a molecule in our DFT code, with a search for lower electronic states (46 atoms): 20 s on one H200.", "rev-vdW-DF2 single point of a molecule in our DFT code, with a search for lower electronic states, 2 runs (22 atoms): 25 to 40 s each on 8 vCPUs (AMD EPYC, AMD EPYC 9755).", "RPBE single point of a molecule in our DFT code, with a search for lower electronic states, 2 runs (22 atoms): 14 to 18 s each on 8 vCPUs (AMD EPYC).", "HSE06-D3(BJ) single point of a molecule in our DFT code, with a search for lower electronic states (22 atoms): 40 s on 16 vCPUs (Intel Xeon).", "ωB97M-V single point of a molecule in our DFT code, with a search for lower electronic states (22 atoms): 103 s on 16 vCPUs (Intel Xeon).", "HSE06-D3(BJ) single point in our DFT code, with a search for lower electronic states (124 atoms): 19 s on one H200.", "ωB97M-V single point in our DFT code, with a search for lower electronic states (124 atoms): 26 s on one H200.", "r²SCAN+rVV10 force constants by finite differences in our DFT code, 9 runs (46 to 170 atoms): 362 to 3,144 s each on 16 vCPUs (AMD EPYC, AMD EPYC 9755, Intel Xeon).", "r²SCAN+rVV10 force constants by finite differences in our DFT code, 2 runs (22 atoms): 480 to 507 s each on 8 vCPUs (AMD EPYC 9755, Intel Xeon).", "HSE06-D3(BJ) single point in our DFT code, with a search for lower electronic states (148 atoms): 18 s on one H100.", "ωB97M-V single point in our DFT code, with a search for lower electronic states (148 atoms): 43 s on one H100.", "HSE06-D3(BJ) single point of a molecule in our DFT code, with a search for lower electronic states (22 atoms): 11 s on one H100.", "ωB97M-V single point of a molecule in our DFT code, with a search for lower electronic states (22 atoms): 14 s on one H100.", "rev-vdW-DF2 single points on 4 structures in our DFT code, with a search for lower electronic states (170 atoms): 726 s on 16 vCPUs (Intel Xeon).", "RPBE single points on 4 structures in our DFT code, with a search for lower electronic states (170 atoms): 133 s on 16 vCPUs (AMD EPYC).", "HSE06-D3(BJ) single points on 4 structures in our DFT code, with a search for lower electronic states (170 atoms): 71 s on one H100.", "ωB97M-V single points on 4 structures in our DFT code, with a search for lower electronic states (170 atoms): 138 s on one H100."]}